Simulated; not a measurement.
{"material": "amorphous Ti₀.₅Y₀.₅O₁.₀₇N₀.₄₆ on Ge", "family": "amorphous insulators on silicon, germanium and other cubic channels", "design": {"channel": "Ge", "host": "Y", "guest": "Ti", "share": 0.5, "nitrogen": 0.3}, "what": "one cell of amorphous Ti₀.₅Y₀.₅O₁.₀₇N₀.₄₆", "formula": "Ti21Y21N19O45", "method": "Quenched from the melt with the learned potential PET-MAD, which also gave the vibrations, and relaxed with its cell in r²SCAN (our DFT code). The gap with vibrations is from one snapshot, so its difference from the gap at rest is noisy. A gap is at Γ. It passes over one filled level for every 20 anions, and up to as many empty ones that are spread over fewer than ten atoms. The optical permittivity is from r²SCAN in VASP.", "check_against_measurements": {"summary": "This method failed its check, against internal photoemission from one group on 12 channels and photoemission from seven groups on silicon. Between channels, a change in the insulator's conduction edge over the channel's valence edge was 0.68 eV off (root mean square), where 0.5 was allowed and predicting no change gives 0.70. A change of insulator was 0.69 eV off for electrons, against 0.64, and 0.87 for holes, against 0.92. Without silica, both were about twice as far off as predicting no change. Against internal photoemission, the conduction edges of insulators other than silica lay 0.5 eV too low on silicon, on average, and 0.5 eV too high on germanium. Barriers for holes were 0.7 eV too high on average, and Al₂O₃'s and HfO₂'s on silicon 0.9 to 2.3 eV too high. Nine of the alloy channels weren't compared, SiGe among them. The channel's gap, which the barrier for electrons subtracts, is unchecked, as are the density, the permittivity and the bonds.", "properties": {}}, "caveats": ["By our own rule, a cell is partly crystallised if its cations' strongest Bragg peak is over half a perfect crystal's. Glassy ones have 0.15 to 0.4 of it, and some lie between.", "The hybrid's gaps of these glasses can miss those of real films by about 2 eV either way. Silica's is 9.9 eV against a measured 8.9 (Afanas'ev and Stesmans, 2000)."], "quench_ps": 14.1, "partly_crystallised": false, "density_g_cm3": 4.496, "optical_permittivity_zz": 5.126, "gap_ev": {"r2scan": 2.793, "hse06": 3.693, "dielectric_dependent_pbe0": 4.001, "dielectric_dependent_pbe0_with_vibrations": 3.882}, "cations": {"Ti": {"anions_around": 5.143, "median_bond_angstrom": 1.932}, "Y": {"anions_around": 6.667, "median_bond_angstrom": 2.331}}, "largest_force_left_ev_angstrom": 0.059, "structure_from_learned_potential": {"lattice_angstrom": [[11.255, 0.0, 0.0], [0.0, 11.255, 0.0], [0.0, 0.0, 11.255]], "sites_fractional": [["O", 0.392, 0.0889, 0.4114], ["Ti", 0.1095, 0.8981, 0.8989], ["Y", 0.9812, 0.9495, 0.6317], ["Y", 0.5828, 0.3602, 0.2245], ["Ti", 0.0769, 0.4935, 0.957], ["Ti", 0.0393, 0.6989, 0.7541], ["O", 0.6908, 0.4847, 0.8781], ["O", 0.8658, 0.0508, 0.7562], ["O", 0.5467, 0.3514, 0.0263], ["N", 0.1359, 0.3857, 0.8426], ["O", 0.5333, 0.7727, 0.3035], ["O", 0.0089, 0.2379, 0.0651], ["Y", 0.5596, 0.1802, 0.4822], ["Y", 0.2329, 0.9723, 0.4303], ["N", 0.3667, 0.1586, 0.8794], ["Y", 0.9855, 0.4201, 0.6721], ["Ti", 0.9948, 0.7537, 0.4222], ["Y", 0.2605, 0.5355, 0.2376], ["Ti", 0.2419, 0.5014, 0.7642], ["Ti", 0.455, 0.3575, 0.7125], ["O", 0.433, 0.1898, 0.6544], ["O", 0.1845, 0.8057, 0.7542], ["O", 0.6004, 0.7096, 0.6001], ["N", 0.7873, 0.4069, 0.2615], ["N", 0.1199, 0.0687, 0.8734], ["Ti", 0.4683, 0.896, 0.9377], ["Y", 0.5496, 0.7109, 0.1212], ["N", 0.4719, 0.7336, 0.9269], ["O", 0.3238, 0.6974, 0.1458], ["Y", 0.8098, 0.5991, 0.221], ["N", 0.4742, 0.3451, 0.4012], ["O", 0.9654, 0.0322, 0.2209], ["Y", 0.5632, 0.9021, 0.5967], ["O", 0.3997, 0.4395, 0.8445], ["O", 0.9564, 0.5697, 0.8313], ["Y", 0.5694, 0.6296, 0.4196], ["N", 0.5484, 0.4605, 0.6287], ["Ti", 0.7905, 0.7029, 0.6003], ["Y", 0.9263, 0.159, 0.9079], ["N", 0.838, 0.2945, 0.7579], ["O", 0.7776, 0.2627, 0.0459], ["O", 0.6081, 0.5606, 0.233], ["N", 0.9662, 0.7269, 0.6004], ["Y", 0.7682, 0.8908, 0.834], ["Ti", 0.0893, 0.2978, 0.431], ["O", 0.746, 0.6978, 0.7956], ["O", 0.7294, 0.1879, 0.3306], ["O", 0.6275, 0.1431, 0.924], ["N", 0.545, 0.9501, 0.7983], ["Ti", 0.7075, 0.4004, 0.6702], ["Y", 0.3292, 0.3457, 0.0034], ["O", 0.7718, 0.8693, 0.6269], ["O", 0.9542, 0.3957, 0.4761], ["N", 0.0934, 0.8599, 0.0623], ["O", 0.8292, 0.0027, 0.9904], ["O", 0.3048, 0.3825, 0.6369], ["Y", 0.8986, 0.8682, 0.1207], ["Ti", 0.5275, 0.1185, 0.7939], ["O", 0.7379, 0.9379, 0.2178], ["Ti", 0.7974, 0.164, 0.6543], ["Y", 0.6784, 0.0833, 0.1064], ["O", 0.3841, 0.4024, 0.1802], ["O", 0.5979, 0.2936, 0.7774], ["O", 0.1607, 0.0224, 0.6021], ["Ti", 0.6639, 0.3194, 0.9312], ["N", 0.9694, 0.8322, 0.8298], ["O", 0.2366, 0.1789, 0.1065], ["O", 0.8016, 0.5248, 0.6389], ["O", 0.1735, 0.4565, 0.0849], ["O", 0.6195, 0.9942, 0.4374], ["O", 0.3698, 0.586, 0.4329], ["Ti", 0.0601, 0.1557, 0.2046], ["Y", 0.4951, 0.9593, 0.2892], ["Ti", 0.8096, 0.5968, 0.929], ["Y", 0.3359, 0.2241, 0.2828], ["O", 0.1556, 0.7598, 0.416], ["N", 0.974, 0.2722, 0.2876], ["O", 0.3811, 0.8637, 0.5192], ["O", 0.0991, 0.2695, 0.5928], ["N", 0.2214, 0.3871, 0.3841], ["N", 0.7632, 0.7025, 0.0479], ["O", 0.7271, 0.2986, 0.5405], ["O", 0.9721, 0.9091, 0.4364], ["N", 0.9124, 0.4939, 0.055], ["Ti", 0.2476, 0.8404, 0.1174], ["Ti", 0.8964, 0.3491, 0.1356], ["Ti", 0.3025, 0.7232, 0.8562], ["Y", 0.2763, 0.7114, 0.5652], ["N", 0.3581, 0.6393, 0.7304], ["O", 0.2942, 0.9405, 0.2355], ["O", 0.1582, 0.1499, 0.349], ["O", 0.1367, 0.5641, 0.6513], ["N", 0.1849, 0.6124, 0.8945], ["O", 0.6437, 0.0994, 0.653], ["Ti", 0.8337, 0.3119, 0.3833], ["Ti", 0.258, 0.0807, 0.9703], ["N", 0.2957, 0.9047, 0.9571], ["O", 0.8895, 0.1154, 0.5317], ["Ti", 0.3576, 0.4258, 0.478], ["Y", 0.5562, 0.6199, 0.7747], ["Y", 0.2267, 0.1727, 0.702], ["Y", 0.8096, 0.0126, 0.3773], ["O", 0.5387, 0.9197, 0.0835], ["O", 0.5196, 0.1566, 0.2089], ["O", 0.9511, 0.7244, 0.266], ["O", 0.7788, 0.6755, 0.4377]]}, "structure_after_r2scan": {"lattice_angstrom": [[11.056, -0.135, 0.141], [-0.135, 11.462, 0.031], [0.141, 0.031, 11.248]], "sites_fractional": [["O", 0.3911, 0.0846, 0.4101], ["Ti", 0.1092, 0.8995, 0.8978], ["Y", 0.9722, 0.9514, 0.629], ["Y", 0.5852, 0.3588, 0.2213], ["Ti", 0.0771, 0.4951, 0.9572], ["Ti", 0.0382, 0.7057, 0.7509], ["O", 0.6912, 0.4841, 0.8755], ["O", 0.8611, 0.0533, 0.7574], ["O", 0.5452, 0.3492, 0.0222], ["N", 0.1345, 0.391, 0.8438], ["O", 0.5381, 0.769, 0.3053], ["O", 0.0069, 0.2397, 0.0653], ["Y", 0.5598, 0.1768, 0.4816], ["Y", 0.2276, 0.9689, 0.4293], ["N", 0.3682, 0.1665, 0.8813], ["Y", 0.9928, 0.4214, 0.6719], ["Ti", 0.9851, 0.7592, 0.4205], ["Y", 0.2617, 0.5296, 0.2373], ["Ti", 0.2482, 0.5051, 0.7636], ["Ti", 0.4553, 0.3567, 0.7092], ["O", 0.4304, 0.1912, 0.6539], ["O", 0.1861, 0.8052, 0.7611], ["O", 0.6016, 0.7073, 0.6], ["N", 0.7905, 0.4101, 0.2648], ["N", 0.1219, 0.0693, 0.878], ["Ti", 0.4708, 0.8921, 0.94], ["Y", 0.5466, 0.7079, 0.1233], ["N", 0.4753, 0.7329, 0.9251], ["O", 0.3219, 0.6964, 0.1484], ["Y", 0.8129, 0.5977, 0.214], ["N", 0.4747, 0.3399, 0.4004], ["O", 0.9669, 0.0328, 0.2144], ["Y", 0.5651, 0.8984, 0.5994], ["O", 0.4023, 0.4433, 0.8402], ["O", 0.9605, 0.5773, 0.8363], ["Y", 0.5752, 0.6282, 0.4199], ["N", 0.5533, 0.4604, 0.627], ["Ti", 0.79, 0.7013, 0.6057], ["Y", 0.9246, 0.1575, 0.9088], ["N", 0.8388, 0.2955, 0.7624], ["O", 0.7719, 0.2634, 0.0534], ["O", 0.6094, 0.5593, 0.232], ["N", 0.9682, 0.7337, 0.6005], ["Y", 0.7665, 0.8875, 0.8374], ["Ti", 0.0876, 0.2883, 0.4351], ["O", 0.7459, 0.6951, 0.7941], ["O", 0.7229, 0.1948, 0.3387], ["O", 0.6338, 0.1468, 0.9182], ["N", 0.5435, 0.9556, 0.7999], ["Ti", 0.7111, 0.4018, 0.6719], ["Y", 0.3261, 0.3478, 0.0021], ["O", 0.7707, 0.8673, 0.6337], ["O", 0.959, 0.3921, 0.4784], ["N", 0.0912, 0.8502, 0.0576], ["O", 0.8267, 0.0009, 0.9902], ["O", 0.3047, 0.3865, 0.6366], ["Y", 0.8929, 0.8704, 0.1226], ["Ti", 0.5269, 0.1211, 0.7933], ["O", 0.7312, 0.947, 0.2205], ["Ti", 0.7976, 0.1675, 0.6569], ["Y", 0.6713, 0.0826, 0.101], ["O", 0.3842, 0.4008, 0.1787], ["O", 0.5957, 0.2952, 0.7768], ["O", 0.1593, 0.0191, 0.604], ["Ti", 0.6676, 0.3189, 0.9287], ["N", 0.9682, 0.8373, 0.8251], ["O", 0.235, 0.1804, 0.1075], ["O", 0.8088, 0.5261, 0.639], ["O", 0.1682, 0.4553, 0.0885], ["O", 0.6228, 0.9931, 0.4409], ["O", 0.3715, 0.5802, 0.4297], ["Ti", 0.0598, 0.1593, 0.2027], ["Y", 0.4993, 0.9521, 0.295], ["Ti", 0.8089, 0.5977, 0.9264], ["Y", 0.3375, 0.2189, 0.2826], ["O", 0.1504, 0.7608, 0.4146], ["N", 0.9697, 0.2662, 0.291], ["O", 0.3823, 0.8608, 0.512], ["O", 0.0993, 0.2652, 0.5977], ["N", 0.2207, 0.3798, 0.3849], ["N", 0.7641, 0.7038, 0.0455], ["O", 0.7294, 0.3002, 0.5452], ["O", 0.9705, 0.9137, 0.4327], ["N", 0.906, 0.4912, 0.0525], ["Ti", 0.2464, 0.8372, 0.1181], ["Ti", 0.895, 0.3492, 0.1361], ["Ti", 0.305, 0.7242, 0.8532], ["Y", 0.2756, 0.7058, 0.5541], ["N", 0.3597, 0.6444, 0.7246], ["O", 0.2919, 0.9373, 0.2336], ["O", 0.1549, 0.1462, 0.35], ["O", 0.1382, 0.5681, 0.653], ["N", 0.1951, 0.6085, 0.8984], ["O", 0.6418, 0.1012, 0.651], ["Ti", 0.833, 0.316, 0.3867], ["Ti", 0.2616, 0.0815, 0.9735], ["N", 0.2985, 0.9085, 0.9602], ["O", 0.8905, 0.1186, 0.5322], ["Ti", 0.3571, 0.4217, 0.4752], ["Y", 0.5547, 0.6127, 0.7755], ["Y", 0.2253, 0.167, 0.7028], ["Y", 0.8149, 0.0266, 0.3711], ["O", 0.5392, 0.9157, 0.0852], ["O", 0.5176, 0.1562, 0.204], ["O", 0.9449, 0.7321, 0.2626], ["O", 0.7872, 0.6776, 0.4418]]}, "run_times": ["r²SCAN and HSE06 on the channel's crystal in our DFT code (8 atoms): 44 s on 16 vCPUs (Intel Xeon).", "melt, quench and vibrations of the glass with PET-MAD, 6 runs (106 atoms): 1,132 to 1,298 s each on 4 vCPUs (Intel Xeon).", "r²SCAN relaxation of the glass in our DFT code, 6 runs (106 atoms): 189 to 820 s each on 16 vCPUs (AMD EPYC, Intel Xeon).", "levels of the glass in our DFT code, once with HSE06 and twice with dielectric-dependent PBE0, 6 runs (106 atoms): 307 to 588 s each on 16 vCPUs (AMD EPYC, Intel Xeon).", "melt and quench of the insulator on the channel with PET-MAD, 10 runs (233 atoms): 724 to 2,183 s each on 16 vCPUs (AMD EPYC, Intel Xeon).", "r²SCAN relaxation of the stack in our DFT code, 10 runs (233 atoms): 303 to 699 s each on 16 vCPUs (AMD EPYC, Intel Xeon)."]}